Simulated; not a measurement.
{"formula": "BaAu4Zn6", "space_group": "P-6m2", "property": "orbital make-up of the electronic states", "method": {"name": "r²SCAN, with Löwdin's projections of the states", "program": "our DFT code", "known_error": "In our tests on 61 crystals, our DFT code and VASP agreed within 0.05 eV on a centre and 1 point on a share nine times in ten, but another choice of orbitals often changes a share by 10 to 60% of itself, and typically moves a centre by 0.1 eV, or by 0.3 for an early metal's d and 0.7 for a metal's p."}, "notes": ["Our DFT code projects the states on free atoms' orbitals, made orthogonal by Löwdin's method, and our own script averages over energy, so counts and shares are approximate.", "A shell's centre is the mean energy of the middle 80% of its filled states, over all its element's atoms, and its marks are the means around their 10% and 90% points. Its count includes its share of the bonds, so a formally empty shell has one too.", "In our tests against measurement (in arXiv:1505.05245 and arXiv:2007.11150), r²SCAN put the d states of Zn and Cd 1.6 to 3.2 eV too high.", "Energies are from the Fermi level, and states are counted down to −12 eV, or −17 for Ba 5p and Zn 3d. A shell may have gaps between its marks, so its centre is a mean and needn't be a level. Weight in a distant band can pull a mark far out, and the centre too.", "Densities of states are of both spins, and are converged to about 5%, except beside narrow peaks and in dips. Those at the Fermi level are averaged over about 0.1 eV, so beside a steep edge they take in its tail.", "The empty d shell of Ba is projected on for the shares, and not for the counts.", "The d shell of Ba is wide enough to take in part of the neighbours' states, so its weight at the Fermi level can be too high.", "These states are calculated without spin–orbit coupling, which would split Au 5d and Ba 5p."], "caution": "Some of these results are doubtful; see the notes after them.", "structure": {"cell": {"a": 7.378, "c": 4.359}, "sites": [["Ba", "1a", 0, 0, 0], ["Au", "1c", "1/3", "2/3", 0], ["Au", "3k", 0.7986, 0.2014, 0.5], ["Zn", "3j", 0.5398, 0.4602, 0], ["Zn", "3k", 0.2099, 0.7901, 0.5]], "relaxed_in": "r²SCAN", "starting_structure": "a calculated one from the Alexandria database"}, "values": {"filled_shells": {"Ba 5p": {"electrons_per_atom": 6.0, "centre_eV": -13.38, "lower_mark_eV": -13.5, "upper_mark_eV": -12.7}, "Au 5d": {"electrons_per_atom": 9.8, "centre_eV": -4.94, "lower_mark_eV": -6.7, "upper_mark_eV": -3.8}, "Zn 3d": {"electrons_per_atom": 10.0, "centre_eV": -7.52, "lower_mark_eV": -7.9, "upper_mark_eV": -6.8}}, "states_at_the_fermi_level_per_eV_per_atom": 0.45, "mean_states_per_eV_per_atom_in_ranges_from_the_fermi_level": {"−1.5 to 0 eV": 0.31, "−0.3 to 0 eV": 0.41, "0 to 0.3 eV": 0.38, "0 to 1.5 eV": 0.31}, "shares_at_the_fermi_level_percent": {"Ba 5d": 18, "Au 5d": 6, "Zn 3d": 1, "the rest": 74}, "states_at_the_fermi_level_per_eV_per_atom_of_its_element": {"Ba 5d": 0.9, "Au 5d": 0.08, "Zn 3d": 0.007}}, "ground_state": {"method": "r²SCAN", "program": "our DFT code", "energy_above_hull_meV_per_atom": 45, "magnetic_order": "none"}, "notes_on_the_results": {"notes": ["Within 1.5 eV of the Fermi level the density of states, per eV and atom and averaged over about 0.1 eV, is highest (0.45) at −0.05 eV. Within 1.5 eV of the Fermi level it is lowest (0.23) at −0.55 eV.", "The rest of the states lies in shells that aren't named, such as most elements' outer s, or in no orbital, as between the atoms. At the Fermi level it is so large that the named shells are a poor description. Most metals' empty p shells aren't projected on, so their neighbours' counts and shares take in part of that weight."]}, "run_times": {"this_property": ["Our DFT code, r²SCAN single point with density of states, 2 runs (11 atoms, 288 k-points, 1,815-point k-mesh for the density of states): 31 to 32 s each on 16 vCPUs (AMD EPYC).", "Of these, the runs added for the analysis of the shells (methods run: r²SCAN) used 8.3 vCPU-minutes.", "Of these, the runs added for the analysis of the Fermi level (methods run: r²SCAN) used 8.5 vCPU-minutes.", "A calculation may also rest on runs that weren't added for it."]}}